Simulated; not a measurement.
{"formula": "La8SiBi5", "space_group": "I-4", "property": "plasma frequency and Fermi velocity", "method": {"name": "r²SCAN+rVV10", "program": "The DFT code and BoltzTraP2 26.3.1", "known_error": "In our tests on 28 metals, its plasma frequencies missed the measured ones by 13% in the median and were mostly too high, most of all in the magnets Fe and FeSn, at 1.7 and 2.6 times the measured."}, "notes": ["BoltzTraP2 interpolated the bands from 537 irreducible k-points. The sums over the Fermi surface are at 300 K, without spin–orbit coupling. The plasma frequency is Drude's, unscreened. All electrons are taken to have one mean free path λ, which isn't calculated. Correlations that make electrons heavier are left out.", "These are the figures of the magnetic order that is given, and can change much with that order."], "caution": "The crystal's structure or ground state is in some doubt; see the notes after the results.", "structure": {"cell": {"a": 9.733, "c": 9.829}, "sites": [["La", "8g", 0.0685, 0.1765, 0.2975], ["La", "8g", 0.0709, 0.3014, 0.9498], ["Si", "2a", 0, 0, 0], ["Bi", "2c", 0, 0.5, 0.25], ["Bi", "8g", 0.1185, 0.2534, 0.6224]], "relaxed_in": "r²SCAN+rVV10", "starting_structure": "a calculated one from the Alexandria database"}, "values": {"plasma_frequency_eV": 1.4, "rms_fermi_velocity_1e5_m_per_s": 1.72, "resistivity_times_mean_free_path_1e-16_ohm_m2": 48.2, "lowest_plasma_frequency_eV": 1.24, "highest_plasma_frequency_eV": 1.47, "resistivity_times_mean_free_path_along_best_axis_1e-16_ohm_m2": 43.5, "resistivity_times_mean_free_path_along_worst_axis_1e-16_ohm_m2": 61.3, "spin_polarisation_of_current_percent": 24}, "ground_state": {"method": "r²SCAN+rVV10", "program": "dft", "energy_above_hull_meV_per_atom": 29, "magnetic_order": "ferromagnetic"}, "notes_on_the_results": {"notes": ["The plasma frequency is 1.47 eV in the ab plane and 1.24 along c, with a root mean square of 1.40.", "The resistivity times λ is 43.5 × 10⁻¹⁶ Ω m² in the ab plane and 61.3 along c, with a harmonic mean of 48.2.", "The mean plasma frequency is 1.10 eV for the majority spin and 0.86 eV for the minority spin, which add in squares. In these sums the two spins have 0.42 and 0.42 states per eV and atom, with root-mean-square velocities of 1.91 and 1.50 × 10⁵ m/s. With one relaxation time, the current's spin polarisation is 24%, in favour of the majority spin.", "The remaining notes are on the crystal's structure and ground state.", "DFT often gives a metal weak moments that the real one lacks, so this one's may not be real."]}, "run_times": {"this_property": ["r²SCAN+rVV10 single point with band energies, 7 runs (14 atoms, 192 k-points, spin-polarised): from 74 s (bands at 32 k-points) to 4.5 min (bands at 537 k-points) on 16 vCPUs (AMD EPYC), summing to 21 min.", "BoltzTraP2, band interpolation and Boltzmann transport, 4 runs (14 atoms, 14 bands): from 4 s (32 irreducible k-points) to 7 s (537 irreducible k-points) on 4 vCPUs (AMD EPYC), summing to 20 s.", "Together these used 5.7 vCPU-hours."]}}